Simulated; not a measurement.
{"material": "K₀.₅Ag₀.₅NbO₃/LaScO₃ on NdScO₃(001)", "family": "junctions of perovskite oxides", "design": {"substrate": "NdScO3", "face": "001", "first": "K0.5Ag0.5NbO3", "second": "LaScO3"}, "junction": "K₀.₅Ag₀.₅NbO₃/LaScO₃ on NdScO₃(001)", "structure": "perovskite", "substrate": "NdScO₃", "face": "(001)", "method": {"program": "dft", "version": "0.2.0 for most permittivities and relaxations of superlattices", "settings": "PAW at 520 eV. Each layer is relaxed in r²SCAN as a strained bulk crystal. Its band edges are those of a dielectric-dependent hybrid, which is PBE0 with its share of exact exchange set once to the inverse of the layer's electronic permittivity in r²SCAN. r²SCAN adds the shifts from a finer k-mesh and from spin–orbit coupling. The potentials at the atoms of an r²SCAN superlattice line up the two layers, whose middles are held while the interfaces relax, and the barriers are the mean of its two interfaces'."}, "check_against_measurements": {"summary": "The barrier for holes was compared with five measured junctions (Schafranek et al., 2011; Treske et al., 2015; Baniecki et al., 2017; Kim et al., 2019; Hoffmann et al., 2026), which are too few for a verdict. Two of the five are photoemission values that their authors think 0.3 and 0.4 eV too small, and two more junctions were left out since laboratories disagree. Its mean error was 0.58 eV in a value, more than the measured values' mean size of 0.34 eV, and 0.43 eV in a change between two junctions, which beats predicting no change (0.73 eV) only through one of the five. Two barriers calculated as 1.1 eV were measured as 0.16 and 0.30 eV, and one calculated as −0.54 eV as 0.15 eV. HSE06, which hadn't been chosen beforehand, did better on the same five, with 0.37 eV in a value and 0.16 eV in a change. The barrier for electrons did worse than predicting no change, with a mean error of 1.2 eV on six junctions, whose values were derived from valence offsets and gaps, or from tunnelling fits that their authors call underestimates (Kim et al., 2017 and 2019; Cho et al., 2021). Alloys and the gaps are unchecked.", "properties": {"barrier for holes": {"bar": "missed, with too few cases, an error in a change of 0.43 eV, against a bar of 0.35 and 0.73 for predicting no change, and an error in a value of 0.58 eV, against a bar of 0.17", "least_change_taken_as_resolved": "0.75 eV"}}, "failed": {"barrier for electrons": "an error in a change of 0.83 eV, against a bar of 0.13 and 0.27 for predicting no change"}}, "warnings": "An alloy is one small ordered cell, the interfaces are undoped, and the atoms don't vibrate. Whether a layer could be grown, or would relax its strain, separate or take another structure, is untested. Each bulk layer keeps a centre of inversion, so a ferroelectric is calculated unpolarised. The superlattice's free planes can polarise. In five junctions with a titanate, barring their moves in the plane changed the r²SCAN line-up by up to 0.05 eV. Relaxed in the DFT code's r²SCAN, eleven alloys' lattice constants lay from 0.1% below to 0.8% above the interpolated ones, so an alloy's strains can be out by that much. Two B cations in equal amounts are in rock-salt order, whose gap may be far from a random alloy's. The layers share an AO plane at one interface and a BO₂ plane at the other, and the barriers are the mean of the two. Those planes leave no charge even where the cations' valences differ, so any electron gas is left out.", "definitions": "The barrier for electrons is the second layer's conduction edge less the first's, and that for holes is the first's valence edge less the second's. Of the four methods, the last is the result, and the only one that the check against measurements speaks of. The substrate only sets the lattice in the plane. Strain is positive under tension, against a lattice that in an alloy is interpolated linearly between calculated ones.", "barriers_from_the_first_layer_into_the_second_eV": {"r²SCAN": {"electrons": 2.485, "holes": 0.121}, "HSE06": {"electrons": 2.936, "holes": 0.125}, "dielectric-dependent hybrid": {"electrons": 3.011, "holes": 0.439}, "that hybrid with spin–orbit coupling": {"electrons": 3.035, "holes": 0.444}}, "calculated_alignment": "straddling (type I)", "layers": [{"material": "K₀.₅Ag₀.₅NbO₃", "is_an_ordered_model_of_an_alloy": true, "strains_along_the_cell_vectors_in_the_plane_percent": [1.43, 1.43], "principal_strains_in_the_plane_percent": [1.43, 1.43], "strain_along_the_growth_percent": -0.02, "mean_bonds_A": {"Nb–O": 2.0}, "mean_B_O_B_angles_degrees": {"in the plane": 179.9, "across the plane": 180.0}, "electronic_permittivity_r2scan": 6.26, "share_of_exact_exchange": 0.16, "orbitals_of_the_edges_r2scan": {"valence": {"O 2p": 0.849, "Ag 4d": 0.149}, "conduction": {"Nb 4d": 1.0}}, "gap_eV": {"r²SCAN": 1.855, "HSE06": 2.738, "dielectric-dependent hybrid": 2.734, "that hybrid with spin–orbit coupling": 2.705}, "structure_before_relaxing_A": {"symbols": ["O", "O", "O", "O", "O", "O", "O", "O", "O", "O", "O", "O", "Nb", "Nb", "Nb", "Nb", "K", "Ag", "K", "Ag"], "cell": [[5.683, 0.0, 0.0], [0.0, 5.683, 0.0], [0.0, 0.0, 7.856882]], "positions": [[1.278675, 1.562825, -0.196418], [4.120175, 1.278675, 0.196418], [1.562825, 4.404325, -0.196418], [4.404325, 4.120175, 0.196418], [0.284156, 0.0, 1.964221], [2.557344, 2.8415, 1.964221], [1.278675, 1.562825, 4.124859], [4.120175, 1.278675, 3.732023], [1.562825, 4.404325, 4.124859], [4.404325, 4.120175, 3.732023], [-0.284156, 0.0, 5.892662], [3.125656, 2.8415, 5.892662], [0.0, 0.0, 0.0], [2.8415, 2.8415, 0.0], [0.0, 0.0, 3.928441], [2.8415, 2.8415, 3.928441], [2.8415, 0.0, 1.964221], [0.0, 2.8415, 1.964221], [2.8415, 0.0, 5.892662], [0.0, 2.8415, 5.892662]]}, "structure_after_relaxing_A": {"symbols": ["O", "O", "O", "O", "O", "O", "O", "O", "O", "O", "O", "O", "Nb", "Nb", "Nb", "Nb", "K", "Ag", "K", "Ag"], "cell": [[5.683, 0.0, 0.0], [0.0, 5.683, 0.0], [0.0, 0.0, 7.922198]], "positions": [[1.419574, 1.421926, 7.922321], [4.263629, 1.422129, -0.000634], [1.419371, 4.260871, 7.922832], [4.263426, 4.261074, -0.000123], [-0.000475, 0.00043, 1.980549], [2.842163, 2.841161, 1.980549], [1.419574, 1.421926, 3.960975], [4.263629, 1.422129, 3.961733], [1.419371, 4.260871, 3.960465], [4.263426, 4.261074, 3.961222], [5.683475, -0.00043, 5.941648], [2.840837, 2.841839, 5.941648], [-0.0, 0.0, 0.0], [2.8415, 2.8415, 0.0], [-0.0, 0.0, 3.961099], [2.8415, 2.8415, 3.961099], [2.841508, 9e-06, 1.980549], [4.3e-05, 2.841559, 1.980549], [2.841492, -9e-06, 5.941648], [-4.3e-05, 2.841441, 5.941648]]}}, {"material": "LaScO₃", "is_an_ordered_model_of_an_alloy": false, "strains_along_the_cell_vectors_in_the_plane_percent": [-0.87, -0.87], "principal_strains_in_the_plane_percent": [-0.87, -0.87], "strain_along_the_growth_percent": 0.62, "mean_bonds_A": {"Sc–O": 2.096}, "mean_B_O_B_angles_degrees": {"in the plane": 149.0, "across the plane": 148.7}, "electronic_permittivity_r2scan": 4.64, "share_of_exact_exchange": 0.215, "orbitals_of_the_edges_r2scan": {"valence": {"O 2p": 0.96, "La 5p": 0.011, "La 5d": 0.019, "La 4f": 0.006}, "conduction": {"O 2p": 0.024, "Sc 3d": 0.631, "La 5d": 0.103, "La 4f": 0.242}}, "gap_eV": {"r²SCAN": 4.462, "HSE06": 5.799, "dielectric-dependent hybrid": 6.185, "that hybrid with spin–orbit coupling": 6.184}, "structure_before_relaxing_A": {"symbols": ["O", "O", "O", "O", "O", "O", "O", "O", "O", "O", "O", "O", "Sc", "Sc", "Sc", "Sc", "La", "La", "La", "La"], "cell": [[5.683, 0.0, 0.0], [0.0, 5.683, 0.0], [0.0, 0.0, 8.149721]], "positions": [[1.278675, 1.562825, -0.20376], [4.120175, 1.278675, 0.20376], [1.562825, 4.404325, -0.20376], [4.404325, 4.120175, 0.20376], [0.284126, 0.0, 2.03743], [2.557374, 2.8415, 2.03743], [1.278675, 1.562825, 4.278621], [4.120175, 1.278675, 3.8711], [1.562825, 4.404325, 4.278621], [4.404325, 4.120175, 3.8711], [-0.284126, 0.0, 6.112291], [3.125626, 2.8415, 6.112291], [0.0, 0.0, 0.0], [2.8415, 2.8415, 0.0], [0.0, 0.0, 4.074861], [2.8415, 2.8415, 4.074861], [2.8415, 0.0, 2.03743], [0.0, 2.8415, 2.03743], [2.8415, 0.0, 6.112291], [0.0, 2.8415, 6.112291]]}, "structure_after_relaxing_A": {"symbols": ["O", "O", "O", "O", "O", "O", "O", "O", "O", "O", "O", "O", "Sc", "Sc", "Sc", "Sc", "La", "La", "La", "La"], "cell": [[5.683, 0.0, 0.0], [0.0, 5.683, 0.0], [0.0, 0.0, 8.156985]], "positions": [[1.167808, 1.678705, 7.732001], [4.009308, 1.162795, 0.424984], [1.673692, 4.520205, 7.732001], [4.515192, 4.004295, 0.424984], [0.547895, 0.162276, 2.039246], [2.293605, 3.003776, 2.039246], [1.167808, 1.678705, 4.503476], [4.009308, 1.162795, 3.653509], [1.673692, 4.520205, 4.503476], [4.515192, 4.004295, 3.653509], [5.135105, -0.162276, 6.117739], [3.389395, 2.679224, 6.117739], [0.0, 0.0, -0.0], [2.8415, 2.8415, -0.0], [0.0, -0.0, 4.078493], [2.8415, 2.8415, 4.078493], [2.89912, -0.222141, 2.039246], [-0.05762, 2.619359, 2.039246], [2.78388, 0.222141, 6.117739], [0.05762, 3.063641, 6.117739]]}}], "superlattice": {"thicknesses_A": {"K₀.₅Ag₀.₅NbO₃": 21.8, "LaScO₃": 26.5}, "atoms_held": [1, 3, 6, 8, 11, 14, 17, 20, 23, 26, 29, 31, 34, 36, 39, 42, 45, 48, 51, 53, 56, 59, 63, 66, 70, 73, 76, 79, 82, 85, 89, 92, 95, 98, 102, 105, 108, 111, 115, 118], "structure_before_relaxing_A": {"symbols": ["O", "O", "O", "O", "O", "O", "O", "O", "O", "O", "O", "O", "O", "O", "O", "O", "O", "O", "O", "O", "O", "O", "O", "O", "O", "O", "O", "O", "O", "O", "O", "O", "O", "Nb", "Nb", "Nb", "Nb", "Nb", "Nb", "Nb", "Nb", "Nb", "Nb", "Nb", "K", "K", "K", "Ag", "Ag", "Ag", "K", "K", "Ag", "Ag", "Ag", "O", "O", "O", "O", "O", "O", "O", "O", "O", "O", "O", "O", "O", "O", "O", "O", "O", "O", "O", "O", "O", "O", "O", "O", "O", "O", "O", "O", "O", "O", "O", "O", "O", "O", "O", "O", "O", "O", "O", "Sc", "Sc", "Sc", "Sc", "Sc", "Sc", "Sc", "Sc", "Sc", "Sc", "Sc", "Sc", "Sc", "La", "La", "La", "La", "La", "La", "La", "La", "La", "La", "La", "La", "La"], "cell": [[5.683, 0.0, 0.0], [0.0, 5.683, 0.0], [0.0, 0.0, 48.296246]], "positions": [[1.419574, 1.421926, 0.000123], [1.419574, 1.421926, 7.922321], [1.419574, 1.421926, 15.844519], [4.263629, 1.422129, 7.921564], [4.263629, 1.422129, 15.843762], [1.419371, 4.260871, 0.000634], [1.419371, 4.260871, 7.922832], [1.419371, 4.260871, 15.84503], [4.263426, 4.261074, 7.922075], [4.263426, 4.261074, 15.844273], [5.682525, 0.00043, 1.980549], [5.682525, 0.00043, 9.902747], [5.682525, 0.00043, 17.824945], [2.842163, 2.841161, 1.980549], [2.842163, 2.841161, 9.902747], [2.842163, 2.841161, 17.824945], [1.419574, 1.421926, 3.960975], [1.419574, 1.421926, 11.883173], [1.419574, 1.421926, 19.805371], [4.263629, 1.422129, 3.961733], [4.263629, 1.422129, 11.883931], [4.263629, 1.422129, 19.806129], [1.419371, 4.260871, 3.960465], [1.419371, 4.260871, 11.882663], [1.419371, 4.260871, 19.804861], [4.263426, 4.261074, 3.961222], [4.263426, 4.261074, 11.88342], [4.263426, 4.261074, 19.805618], [0.000475, 5.68257, 5.941648], [0.000475, 5.68257, 13.863846], [2.840837, 2.841839, 5.941648], [2.840837, 2.841839, 13.863846], [2.840837, 2.841839, 21.786044], [0.0, 0.0, 0.0], [0.0, 0.0, 7.922198], [0.0, 0.0, 15.844396], [2.8415, 2.8415, 7.922198], [2.8415, 2.8415, 15.844396], [0.0, 0.0, 3.961099], [0.0, 0.0, 11.883297], [0.0, 0.0, 19.805495], [2.8415, 2.8415, 3.961099], [2.8415, 2.8415, 11.883297], [2.8415, 2.8415, 19.805495], [2.841508, 9e-06, 1.980549], [2.841508, 9e-06, 9.902747], [2.841508, 9e-06, 17.824945], [4.3e-05, 2.841559, 1.980549], [4.3e-05, 2.841559, 9.902747], [4.3e-05, 2.841559, 17.824945], [2.841492, 5.682991, 5.941648], [2.841492, 5.682991, 13.863846], [5.682957, 2.841441, 5.941648], [5.682957, 2.841441, 13.863846], [5.682957, 2.841441, 21.786044], [1.167808, 1.678705, 23.400307], [1.167808, 1.678705, 31.557292], [1.167808, 1.678705, 39.714277], [4.009308, 1.162795, 24.250275], [4.009308, 1.162795, 32.40726], [4.009308, 1.162795, 40.564245], [4.009308, 1.162795, 0.424984], [1.673692, 4.520205, 23.400307], [1.673692, 4.520205, 31.557292], [1.673692, 4.520205, 39.714277], [4.515192, 4.004295, 24.250275], [4.515192, 4.004295, 32.40726], [4.515192, 4.004295, 40.564245], [4.515192, 4.004295, 0.424984], [0.547895, 0.162276, 25.864537], [0.547895, 0.162276, 34.021522], [0.547895, 0.162276, 42.178507], [2.293605, 3.003776, 25.864537], [2.293605, 3.003776, 34.021522], [2.293605, 3.003776, 42.178507], [1.167808, 1.678705, 28.328767], [1.167808, 1.678705, 36.485752], [1.167808, 1.678705, 44.642737], [4.009308, 1.162795, 27.4788], [4.009308, 1.162795, 35.635785], [4.009308, 1.162795, 43.79277], [1.673692, 4.520205, 28.328767], [1.673692, 4.520205, 36.485752], [1.673692, 4.520205, 44.642737], [4.515192, 4.004295, 27.4788], [4.515192, 4.004295, 35.635785], [4.515192, 4.004295, 43.79277], [5.135105, 5.520724, 21.786045], [5.135105, 5.520724, 29.94303], [5.135105, 5.520724, 38.100015], [5.135105, 5.520724, 46.257], [3.389395, 2.679224, 29.94303], [3.389395, 2.679224, 38.100015], [3.389395, 2.679224, 46.257], [0.0, 0.0, 23.825291], [0.0, 0.0, 31.982276], [0.0, 0.0, 40.139261], [2.8415, 2.8415, 23.825291], [2.8415, 2.8415, 31.982276], [2.8415, 2.8415, 40.139261], [2.8415, 2.8415, -0.0], [0.0, 0.0, 27.903784], [0.0, 0.0, 36.060769], [0.0, 0.0, 44.217754], [2.8415, 2.8415, 27.903784], [2.8415, 2.8415, 36.060769], [2.8415, 2.8415, 44.217754], [2.89912, 5.460859, 25.864537], [2.89912, 5.460859, 34.021522], [2.89912, 5.460859, 42.178507], [5.62538, 2.619359, 25.864537], [5.62538, 2.619359, 34.021522], [5.62538, 2.619359, 42.178507], [2.78388, 0.222141, 21.786045], [2.78388, 0.222141, 29.94303], [2.78388, 0.222141, 38.100015], [2.78388, 0.222141, 46.257], [0.05762, 3.063641, 29.94303], [0.05762, 3.063641, 38.100015], [0.05762, 3.063641, 46.257]]}, "structure_after_relaxing_A": {"symbols": ["O", "O", "O", "O", "O", "O", "O", "O", "O", "O", "O", "O", "O", "O", "O", "O", "O", "O", "O", "O", "O", "O", "O", "O", "O", "O", "O", "O", "O", "O", "O", "O", "O", "Nb", "Nb", "Nb", "Nb", "Nb", "Nb", "Nb", "Nb", "Nb", "Nb", "Nb", "K", "K", "K", "Ag", "Ag", "Ag", "K", "K", "Ag", "Ag", "Ag", "O", "O", "O", "O", "O", "O", "O", "O", "O", "O", "O", "O", "O", "O", "O", "O", "O", "O", "O", "O", "O", "O", "O", "O", "O", "O", "O", "O", "O", "O", "O", "O", "O", "O", "O", "O", "O", "O", "O", "Sc", "Sc", "Sc", "Sc", "Sc", "Sc", "Sc", "Sc", "Sc", "Sc", "Sc", "Sc", "Sc", "La", "La", "La", "La", "La", "La", "La", "La", "La", "La", "La", "La", "La"], "cell": [[5.683, 0.0, 0.0], [0.0, 5.683, 0.0], [0.0, 0.0, 48.296246]], "positions": [[1.279553, 1.468616, -0.47048], [1.419574, 1.421926, 7.922321], [1.381864, 1.426433, 15.761235], [4.263629, 1.422129, 7.921564], [4.225924, 1.419722, 15.880776], [1.561873, 4.444313, -0.450374], [1.419371, 4.260871, 7.922832], [1.391086, 4.274263, 15.814607], [4.263426, 4.261074, 7.922075], [4.231893, 4.253577, 15.914273], [5.870217, 0.126042, 1.943861], [5.682525, 0.00043, 9.902747], [5.805626, 0.067136, 17.840861], [2.550914, 2.816193, 2.056633], [2.842163, 2.841161, 9.902747], [2.609633, 2.77692, 17.816284], [1.354629, 1.464959, 4.104328], [1.419574, 1.421926, 11.883173], [1.349184, 1.453867, 20.083121], [4.214208, 1.395193, 3.904299], [4.263629, 1.422129, 11.883931], [4.114526, 1.20083, 19.755731], [1.430083, 4.341764, 4.022328], [1.419371, 4.260871, 11.882663], [1.702819, 4.438778, 19.99843], [4.288401, 4.243417, 3.855042], [4.263426, 4.261074, 11.88342], [4.473705, 4.048422, 19.472896], [-0.058965, 5.663307, 5.954535], [0.000475, 5.68257, 13.863846], [2.853264, 2.865873, 5.945123], [2.840837, 2.841839, 13.863846], [3.234726, 2.829082, 21.691635], [-0.021334, 0.015808, 0.04668], [0.0, 0.0, 7.922198], [0.152597, 0.011829, 15.841773], [2.8415, 2.8415, 7.922198], [2.988247, 2.839352, 15.849107], [0.166436, 0.026905, 4.009498], [0.0, 0.0, 11.883297], [-0.004421, 0.142489, 19.823632], [3.011355, 2.844742, 3.923221], [2.8415, 2.8415, 11.883297], [2.947537, 3.012868, 19.794207], [2.896634, -0.022541, 1.997952], [2.841508, 9e-06, 9.902747], [2.87609, 0.020716, 17.77878], [0.108671, 2.867661, 1.977419], [4.3e-05, 2.841559, 9.902747], [0.13903, 2.890828, 17.793682], [2.890285, 5.687694, 5.958763], [2.841492, 5.682991, 13.863846], [5.772627, 2.862175, 5.984171], [5.682957, 2.841441, 13.863846], [5.681508, 2.974203, 22.04265], [1.248444, 1.637393, 23.389601], [1.167808, 1.678705, 31.557292], [1.167547, 1.677359, 39.714703], [4.023359, 1.163053, 24.090317], [4.009308, 1.162795, 32.40726], [4.011155, 1.160729, 40.571578], [4.148817, 1.165609, -0.023314], [1.838134, 4.658693, 23.574211], [1.673692, 4.520205, 31.557292], [1.675755, 4.519887, 39.720354], [4.49265, 4.063794, 24.340933], [4.515192, 4.004295, 32.40726], [4.516395, 4.002364, 40.570253], [4.594985, 4.036574, 0.176791], [0.532529, 0.183486, 25.85096], [0.547895, 0.162276, 34.021522], [0.542488, 0.162219, 42.17451], [2.308459, 2.967813, 25.853594], [2.293605, 3.003776, 34.021522], [2.298203, 2.990944, 42.171474], [1.185989, 1.675298, 28.334342], [1.167808, 1.678705, 36.485752], [1.152808, 1.675224, 44.635999], [4.032706, 1.180586, 27.464519], [4.009308, 1.162795, 35.635785], [3.989382, 1.12655, 43.84731], [1.683461, 4.522923, 28.310972], [1.673692, 4.520205, 36.485752], [1.69763, 4.532285, 44.582625], [4.529458, 4.005993, 27.478738], [4.515192, 4.004295, 35.635785], [4.532339, 3.977472, 43.809842], [5.317063, 5.421924, 21.690704], [5.139292, 5.523301, 29.939564], [5.135105, 5.520724, 38.100015], [5.228651, 5.493984, 46.258108], [3.393981, 2.680427, 29.942345], [3.389395, 2.679224, 38.100015], [3.320403, 2.760308, 46.239002], [0.054668, -0.037232, 23.821669], [0.0, 0.0, 31.982276], [-0.001139, -0.001308, 40.133888], [2.832135, 2.880707, 23.827822], [2.8415, 2.8415, 31.982276], [2.843668, 2.837917, 40.13585], [2.876872, 2.86914, 0.019443], [0.006975, 0.005628, 27.895357], [0.0, 0.0, 36.060769], [0.019125, -0.021186, 44.200408], [2.854359, 2.845755, 27.896622], [2.8415, 2.8415, 36.060769], [2.827684, 2.833502, 44.214269], [2.915709, 5.477428, 25.834733], [2.89912, 5.460859, 34.021522], [2.898612, 5.449878, 42.180779], [5.63377, 2.626043, 25.846645], [5.62538, 2.619359, 34.021522], [5.629888, 2.613628, 42.177851], [2.82825, 0.26725, 21.931759], [2.784412, 0.223302, 29.935309], [2.78388, 0.222141, 38.100015], [2.812748, 0.188964, 46.218777], [0.061514, 3.063968, 29.931776], [0.05762, 3.063641, 38.100015], [0.017397, 3.011592, 46.278792]]}}, "run_times": ["r²SCAN relaxation of a strained layer in the DFT code, 4 runs (20 atoms): 29 to 53 s each on 16 vCPUs (AMD EPYC, Intel Xeon).", "r²SCAN bands and permittivity of a strained layer in the DFT code, 2 runs (20 atoms): 80 to 96 s each on 16 vCPUs (AMD EPYC).", "r²SCAN, HSE06, dielectric-dependent hybrid and spin–orbit levels of a strained layer in the DFT code, 2 runs (20 atoms): 115 to 179 s each on 16 vCPUs (AMD EPYC).", "r²SCAN relaxation of the superlattice (120 atoms): 427 s on 16 vCPUs (Intel Xeon)."]}